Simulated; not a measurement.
{"formula": "RbAgPtCl6", "space_group": "P312", "property": "relaxed structure and formation energy", "method": {"name": "r²SCAN+rVV10", "program": "dft"}, "notes": ["A learned potential took the relaxation's first steps, and DFT finished it. No distortion of lower symmetry was looked for, except any that an order of spins or orbitals brings, so the crystal may be unstable against one.", "The values with spin–orbit coupling rest on a further run, with no atom moved. All the others leave it out.", "The hull is built from a list of measured and predicted phases of these elements, in the same method. Most of those were relaxed by a learned potential and then loosely by DFT, which in a few left the potential's cell as it was.", "In our tests the cohesive energies of 22 transition metals missed by 0.4 eV per atom on average, and a compound carries its elements' errors in proportion.", "The formation energy is relative to bcc Rb, fcc Ag, fcc Pt and Cl₂ molecules.", "Our list of phases has no other structure of this formula, so none was compared.", "r²SCAN+rVV10 puts Cu's and Ag's filled d levels too high, so such a compound's gap is typically 1 to 2 eV too narrow, and can close."], "structure": {"cell": {"a": 6.709, "c": 6.82}, "sites": [["Rb", "1a", 0, 0, 0], ["Ag", "1d", "1/3", "2/3", 0.5], ["Pt", "1f", "2/3", "1/3", 0.5], ["Cl", "6l", 0.3892, 0.0446, 0.6976]], "relaxed_in": "r²SCAN+rVV10", "before_relaxation": {"source": "a calculated one from the Alexandria database", "space_group": "P312", "cell": {"a": 6.873, "c": 7.003}, "sites": [["Rb", "1a", 0, 0, 0], ["Ag", "1d", "1/3", "2/3", 0.5], ["Pt", "1f", "2/3", "1/3", 0.5], ["Cl", "6l", 0.3936, 0.047, 0.693]]}}, "values": {"formation_energy_eV_per_atom": -1.051, "energy_above_hull_meV_per_atom": 87, "cohesive_energy_eV_per_atom": 3.05, "band_gap_eV": 1.5, "gap_is_direct": false, "least_direct_gap_eV": 1.56, "density_g_per_cm3": 3.75, "volume_Å3_per_atom": 29.54, "magnetic_order": "none", "formation_energy_with_spin_orbit_eV_per_atom": -1.056, "band_gap_with_spin_orbit_eV": 1.51, "least_direct_gap_with_spin_orbit_eV": 1.57, "dimensions_of_bonding": 3, "is_polar": false, "nearest_neighbours_Å": {"Pt–Cl": 2.33, "Ag–Cl": 2.73, "Rb–Cl": 3.22}, "neighbours": {"Rb": "6 Cl at 3.22 Å [RbCl₆ octahedron, angles 83 to 103°]", "Ag": "6 Cl at 2.73 Å [AgCl₆ octahedron, angles 73 to 98°]", "Pt": "6 Cl at 2.33 Å [PtCl₆ octahedron]", "Cl": "1 Pt at 2.33 Å, 1 Ag at 2.73 Å (Pt–Cl–Ag 100°) and 1 Rb at 3.22 Å"}, "shortest_distances_of_other_pairs_Å": {"Ag–Pt": 3.87}, "lowest_mixture_of_other_formulas": [{"formula": "Ag2PtCl6", "space_group": "R-3", "share_of_atoms": 0.5, "formation_energy_eV_per_atom": -0.721, "structure_is_by_analogy": true}, {"formula": "Rb2PtCl6", "space_group": "Fm-3m", "share_of_atoms": 0.5, "formation_energy_eV_per_atom": -1.555, "structure_is_from": "the Materials Project"}], "energy_above_that_mixture_meV_per_atom": 87}, "notes_on_the_results": {"notes": ["Through its 6 Cl, Ag shares edges with 3 Pt. Through its 6 Cl, Pt shares edges with 3 Ag. That count leaves out Rb.", "No moments survive from a start with parallel spins.", "The band gap is indirect, from a point near k = (0.33, 0.33, 0.11) to a point near k = (0.67, −0.33, 0.22). The least direct gap lies at L. Here k is in the reciprocal axes of the conventional cell."], "on_the_method": {"known_error": "On compounds with a large volume per atom in our tests, it missed measured formation enthalpies by 0.06 eV per atom and volumes by 1.7% on average. Its competing phases and elements may have used any of our builds. Put on one zero, their energies agreed within 0.13 meV per atom in nine of ten, but about one magnetic run in fifty ended in another state."}}, "run_times": {"relaxation_and_ground_state": ["The learned potential PET-MAD, first guess at the structure, which DFT may not use (9 atoms): 9 s on 4 vCPUs (AMD EPYC).", "r²SCAN+rVV10 single point, 3 runs (9 atoms): from 10 s (3×3×3 k-mesh) to 27 s (4×4×4 k-mesh, spin-polarised) on 4 vCPUs (Intel Xeon), summing to 59 s.", "r²SCAN+rVV10 relaxation (9 atoms, 4×4×4 k-mesh, 6 steps): 31 s on 4 vCPUs (Intel Xeon).", "r²SCAN+rVV10 single point with band energies, 3 runs (9 atoms, 4×4×4 k-mesh): from 16 s (bands at 6 k-points) to 31 s (bands at 36 k-points) on 4 vCPUs (Intel Xeon), summing to 70 s.", "r²SCAN+rVV10+SOC single point with band energies (9 atoms, 3×3×3 k-mesh, bands at 11 k-points): 14 s on 16 vCPUs (Intel Xeon).", "Together these used 15 vCPU-minutes."]}}